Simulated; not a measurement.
{"material": "amorphous SiO₂/largely crystalline HfO₂ with an oxide layer of 50% Ga and 50% Zr", "family": "dipole layers between amorphous silica and largely crystalline hafnia", "design": {"dopant": "Zr", "codopant": "Ga", "share": 50}, "added_cations_1e14_per_cm2": {"Ga": 3.63, "Zr": 3.63}, "method": "Learned potentials made this structure. NEP89 quenched the two films, and PET-MAD relaxed them, and then, with every mass set to 25 u, melted the middle of the stack at 5000 K, held it at 3200 K for 4.5 ps, cooled it to 1400 K in 9 ps and then to 100 K, and relaxed it. r²SCAN at 500 eV (PAW, Γ point, dipole correction) then relaxed it for up to 12 steps, towards 0.12 eV/Å. Atoms tagged 0 stayed where the potentials put them, and those tagged 2 moved as one body. The undoped stacks' and crystalline oxides' values were calculated beforehand in the DFT code, with the same PAW files. A threshold shift is the vacuum step of a blank, which is the same stack with a layer of HfO₂, less this stack's.", "check_against_measurements": "This method missed its check: for six elements, differences between mean shifts were 0.32 V off, where 0.25 was allowed and predicting no change gives 0.44. That supports a large change's direction, and not its size. The other quantities are unchecked. No measured shift was compared for Ga. No measured shift was compared for Zr.", "limits": "There is no silicon channel, gate metal or fixed charge, and the layer was put at the interface by hand. The potentials have no explicit long-range electrostatics. PET-MAD's energies favour large dipoles more than r²SCAN's do, so it probably exaggerates differences between layers. The slab's free faces can set its gap. The melt's height is fixed by an assumed volume for each oxide, which the added thickness mostly repeats.", "note": "This is one small glass. Its step scatters from glass to glass by 0.6 to 1.2 V, depending on the layer, so only the mean of many is a prediction. A state's shares are as the DFT code divides it among the atoms, and another division would give other shares.", "zero_of_the_shifts": "The blank only adds HfO₂ to HfO₂, which should shift nothing, yet its vacuum step lies 0.26 ± 0.05 V from that of the stack with no layer, for an unknown cause. So the zero of these shifts is unsure by about that much, and those from the blank were mostly more negative than the measured ones.", "threshold_shift_of_all_cells_V": {"mean": 0.006, "standard_error": 0.062, "cells": 125, "mean_from_the_stack_with_no_layer": 0.278}, "r2SCAN": {"vacuum_step_hafnia_less_silica_eV": -2.312, "slab_gap_eV": 3.925, "highest_filled_state_shares": {"Si": 0.03, "O": 0.96, "Hf": 0.0, "Ga": 0.0, "Zr": 0.0}, "lowest_empty_state_shares": {"Si": 0.0, "O": 0.4, "Hf": 0.6, "Ga": 0.0, "Zr": 0.0}, "threshold_shift_V": 0.894, "largest_force_left_eV_per_angstrom": 0.118, "dopants": {"Ga": {"effective_coordination_number": 4.56, "oxygen_bond_angstrom": 1.91, "share_of_its_oxygens_on_Si": 0.14, "share_of_its_oxygens_on_Hf": 0.64}, "Zr": {"effective_coordination_number": 5.04, "oxygen_bond_angstrom": 2.069, "share_of_its_oxygens_on_Si": 0.47, "share_of_its_oxygens_on_Hf": 0.47}}, "Si_O_Si_bridges": 41, "oxygens_on_one_Si": 14, "O_O_bonds": 0}, "structure_from_the_learned_potentials": {"cell_angstrom": [10.5, 10.5, 29.0], "elements": "Si O O Si Si Si Si O O Si Si O Si O O O O O O Si O O Si O O O O Si O Si O Si O O O O O O Si O O O Si O Si O Si Si O Si O Si Si O O Si O O O O O O O Si O Si O O O O O O O O O Hf Hf Hf O O O Hf O Hf O Hf O Hf Hf Hf O O O Hf O O Hf Hf O O Hf Hf O O O Hf O O Hf O O Hf O O O O O Hf Hf O O Hf O O Hf O O Hf Hf O O O O O O O O O O O Hf O O O O O O O Ga O Ga Ga O Zr O O Zr O O O Zr Zr Ga O O O", "tags": "0001100000110101011101100110010111110111010011111000110111100100101010101212122222122221221121121121212111221112112121221122122221112112112111221111111111111111111111", "positions_angstrom": [[0.76, 0.581, 6.028], [4.452, 4.374, 8.193], [8.65, 3.185, 6.916], [2.608, 9.16, 14.956], [10.047, 5.078, 10.533], [4.683, 7.5, 6.727], [5.706, 1.906, 6.12], [0.191, 9.733, 6.734], [2.17, 0.05, 5.375], [8.631, 1.666, 6.327], [6.303, 6.717, 10.724], [4.784, 7.212, 10.469], [9.533, 9.768, 7.877], [7.212, 4.796, 13.601], [4.379, 6.017, 6.114], [0.582, 4.382, 11.591], [1.183, 1.844, 6.953], [1.192, 0.446, 11.344], [8.758, 5.416, 11.489], [7.845, 1.457, 12.059], [5.341, 3.475, 5.855], [5.716, 9.959, 9.338], [7.508, 4.52, 12.011], [3.704, 10.429, 7.63], [3.813, 7.754, 8.083], [5.075, 9.579, 12.157], [0.168, 6.529, 10.124], [9.352, 4.511, 7.52], [2.787, 3.875, 6.217], [3.816, 2.982, 12.13], [4.206, 8.718, 5.736], [7.507, 0.627, 15.108], [10.212, 10.067, 9.306], [6.841, 1.613, 16.206], [9.075, 0.568, 11.523], [6.535, 0.999, 11.288], [7.197, 1.58, 5.577], [5.28, 5.121, 16.275], [3.294, 4.222, 9.33], [6.905, 7.595, 11.943], [8.646, 0.603, 7.57], [3.846, 3.432, 10.593], [1.56, 3.396, 7.164], [2.054, 3.38, 8.709], [3.441, 7.235, 9.577], [3.109, 4.28, 12.863], [0.956, 7.59, 11.067], [1.871, 0.564, 12.804], [2.264, 8.14, 10.244], [7.62, 7.162, 7.876], [9.89, 1.242, 5.334], [4.726, 0.668, 8.66], [5.364, 10.493, 10.866], [3.088, 1.618, 12.598], [8.622, 8.436, 7.872], [10.306, 10.24, 10.902], [7.174, 6.84, 9.38], [4.163, 0.969, 10.171], [7.935, 5.65, 19.016], [9.582, 4.357, 9.116], [0.354, 4.46, 6.885], [10.4, 8.739, 11.493], [4.675, 0.869, 5.4], [4.265, 4.461, 6.569], [7.669, 1.246, 13.651], [3.661, 10.243, 6.005], [2.826, 5.734, 9.628], [8.454, 5.859, 7.291], [1.44, 6.918, 12.466], [5.608, 1.663, 7.737], [8.013, 3.018, 11.729], [6.298, 7.531, 6.988], [6.584, 3.546, 18.5], [6.582, 1.663, 23.664], [1.559, 2.061, 17.089], [5.144, 1.662, 22.138], [6.471, 1.395, 18.166], [10.4, 5.157, 22.134], [6.256, 10.411, 21.851], [9.027, 5.156, 23.602], [3.73, 6.917, 21.658], [10.394, 1.661, 22.135], [0.801, 1.07, 13.896], [5.142, 8.663, 22.143], [3.728, 10.415, 21.655], [7.729, 10.41, 23.236], [8.988, 3.402, 21.65], [3.355, 7.067, 19.508], [7.732, 6.91, 23.236], [7.733, 3.407, 23.234], [5.251, 6.646, 14.143], [1.168, 6.967, 18.952], [3.771, 8.667, 23.616], [3.439, 1.628, 16.507], [4.106, 8.595, 15.208], [8.982, 6.912, 21.651], [3.682, 0.031, 19.54], [9.249, 0.101, 19.393], [1.33, 8.662, 23.663], [10.217, 4.912, 20.042], [2.479, 6.912, 23.24], [4.224, 3.487, 19.588], [6.265, 3.41, 21.842], [9.587, 3.277, 18.082], [10.156, 5.229, 14.533], [8.421, 3.653, 19.583], [1.016, 3.409, 21.843], [6.588, 5.158, 23.663], [0.209, 0.97, 15.783], [1.46, 8.263, 15.706], [3.599, 6.653, 17.542], [2.481, 3.41, 23.237], [2.624, 1.792, 19.502], [7.636, 10.102, 18.104], [1.008, 6.912, 21.85], [4.624, 8.611, 19.999], [1.006, 10.413, 21.849], [2.992, 4.775, 16.799], [2.477, 10.413, 23.24], [9.023, 8.662, 23.606], [0.0, 10.353, 17.748], [7.877, 8.58, 16.517], [3.772, 1.662, 23.612], [3.738, 3.408, 21.654], [1.054, 3.08, 18.833], [6.257, 6.913, 21.852], [1.336, 5.159, 23.663], [10.393, 8.662, 22.136], [5.148, 5.159, 22.139], [6.401, 7.336, 17.067], [6.595, 9.746, 15.07], [9.951, 8.743, 19.994], [8.979, 10.412, 21.649], [4.792, 5.378, 19.998], [5.165, 1.601, 19.991], [6.583, 8.661, 23.666], [4.125, 3.158, 17.652], [2.49, 9.108, 18.781], [1.33, 1.665, 23.664], [10.418, 1.705, 20.007], [9.62, 6.768, 19.44], [4.647, 0.448, 17.747], [3.776, 5.161, 23.608], [9.022, 1.656, 23.608], [2.861, 5.565, 14.98], [6.242, 5.14, 11.182], [2.412, 9.615, 13.403], [2.506, 4.494, 19.125], [8.386, 5.834, 14.585], [7.927, 7.605, 14.699], [9.876, 4.175, 16.284], [4.798, 7.058, 16.068], [8.906, 10.389, 15.616], [6.015, 8.377, 13.519], [5.246, 3.109, 12.888], [7.869, 1.635, 19.622], [1.321, 5.209, 13.319], [3.664, 3.12, 15.27], [8.246, 5.112, 16.309], [2.382, 0.058, 15.802], [0.934, 8.532, 17.626], [4.789, 4.585, 14.207], [6.798, 5.28, 17.47], [9.421, 7.704, 17.549], [1.029, 4.579, 17.042], [9.72, 2.548, 15.533]]}, "structure_after_r2SCAN": {"cell_angstrom": [10.5, 10.5, 29.0], "elements": "Si O O Si Si Si Si O O Si Si O Si O O O O O O Si O O Si O O O O Si O Si O Si O O O O O O Si O O O Si O Si O Si Si O Si O Si Si O O Si O O O O O O O Si O Si O O O O O O O O O Hf Hf Hf O O O Hf O Hf O Hf O Hf Hf Hf O O O Hf O O Hf Hf O O Hf Hf O O O Hf O O Hf O O Hf O O O O O Hf Hf O O Hf O O Hf O O Hf Hf O O O O O O O O O O O Hf O O O O O O O Ga O Ga Ga O Zr O O Zr O O O Zr Zr Ga O O O", "tags": "0001100000110101011101100110010111110111010011111000110111100100101010101212122222122221221121121121212111221112112121221122122221112112112111221111111111111111111111", "positions_angstrom": [[0.76, 0.581, 6.028], [4.452, 4.374, 8.193], [8.65, 3.185, 6.916], [2.57, 9.35, 14.868], [10.017, 5.158, 10.497], [4.683, 7.5, 6.727], [5.706, 1.906, 6.12], [0.191, 9.733, 6.734], [2.17, 0.05, 5.375], [8.631, 1.666, 6.327], [6.251, 6.835, 10.704], [4.723, 7.31, 10.489], [9.533, 9.768, 7.877], [7.192, 4.953, 13.552], [4.379, 6.017, 6.114], [0.561, 4.489, 11.556], [1.183, 1.844, 6.953], [1.18, 0.594, 11.265], [8.726, 5.529, 11.44], [7.831, 1.592, 11.949], [5.341, 3.475, 5.855], [5.718, 9.986, 9.354], [7.473, 4.643, 11.964], [3.704, 10.429, 7.63], [3.813, 7.754, 8.083], [5.016, 9.715, 12.156], [0.105, 6.624, 10.077], [9.352, 4.511, 7.52], [2.787, 3.875, 6.217], [3.83, 3.12, 12.104], [4.206, 8.718, 5.736], [7.483, 0.85, 15.006], [10.243, 10.094, 9.276], [6.819, 1.87, 16.074], [9.067, 0.71, 11.419], [6.508, 1.097, 11.235], [7.197, 1.58, 5.577], [5.231, 5.346, 16.174], [3.284, 4.252, 9.311], [6.89, 7.748, 11.877], [8.646, 0.603, 7.57], [3.89, 3.476, 10.554], [1.56, 3.396, 7.164], [2.054, 3.38, 8.709], [3.4, 7.273, 9.565], [3.143, 4.468, 12.756], [0.903, 7.696, 11.003], [1.846, 0.738, 12.724], [2.213, 8.205, 10.169], [7.62, 7.162, 7.876], [9.89, 1.242, 5.334], [4.726, 0.668, 8.66], [5.338, 10.579, 10.848], [3.081, 1.774, 12.58], [8.622, 8.436, 7.872], [10.305, 10.354, 10.852], [7.134, 6.862, 9.368], [4.126, 1.005, 10.141], [7.911, 5.912, 18.879], [9.582, 4.357, 9.116], [0.354, 4.46, 6.885], [10.388, 8.866, 11.483], [4.675, 0.869, 5.4], [4.265, 4.461, 6.569], [7.677, 1.416, 13.542], [3.661, 10.243, 6.005], [2.808, 5.761, 9.625], [8.454, 5.859, 7.291], [1.413, 7.04, 12.398], [5.608, 1.663, 7.737], [7.96, 3.153, 11.622], [6.298, 7.531, 6.988], [6.538, 3.812, 18.365], [6.543, 1.955, 23.503], [1.528, 2.32, 16.938], [5.105, 1.954, 21.977], [6.433, 1.658, 18.026], [10.36, 5.449, 21.973], [6.217, 10.703, 21.69], [8.988, 5.448, 23.441], [3.691, 7.209, 21.498], [10.355, 1.953, 21.974], [0.778, 1.286, 13.797], [5.102, 8.955, 21.983], [3.689, 10.707, 21.495], [7.69, 10.702, 23.075], [8.949, 3.694, 21.49], [3.329, 7.366, 19.353], [7.693, 7.201, 23.075], [7.693, 3.698, 23.073], [5.243, 6.848, 14.058], [1.14, 7.239, 18.805], [3.731, 8.959, 23.455], [3.395, 1.862, 16.358], [4.075, 8.808, 15.113], [8.943, 7.204, 21.491], [3.634, 0.312, 19.387], [9.205, 0.375, 19.243], [1.291, 8.954, 23.502], [10.195, 5.175, 19.876], [2.44, 7.204, 23.08], [4.202, 3.766, 19.431], [6.226, 3.702, 21.682], [9.541, 3.518, 17.921], [10.124, 5.432, 14.421], [8.393, 3.915, 19.428], [0.976, 3.701, 21.682], [6.548, 5.45, 23.503], [0.161, 1.224, 15.666], [1.426, 8.433, 15.591], [3.556, 6.902, 17.41], [2.442, 3.701, 23.076], [2.57, 2.047, 19.361], [7.596, 10.36, 17.978], [0.969, 7.203, 21.689], [4.609, 8.9, 19.851], [0.967, 10.704, 21.689], [2.945, 5.013, 16.664], [2.438, 10.705, 23.079], [8.983, 8.953, 23.446], [-0.03, 10.632, 17.623], [7.839, 8.817, 16.406], [3.733, 1.954, 23.451], [3.698, 3.7, 21.494], [1.014, 3.351, 18.684], [6.218, 7.204, 21.692], [1.296, 5.451, 23.502], [10.354, 8.954, 21.975], [5.109, 5.451, 21.978], [6.365, 7.578, 16.944], [6.558, 9.979, 15.008], [9.918, 9.021, 19.844], [8.939, 10.704, 21.488], [4.764, 5.662, 19.841], [5.126, 1.876, 19.841], [6.543, 8.953, 23.505], [4.074, 3.38, 17.514], [2.463, 9.363, 18.66], [1.29, 1.957, 23.504], [10.361, 1.997, 19.857], [9.599, 7.038, 19.282], [4.608, 0.707, 17.605], [3.737, 5.452, 23.447], [8.983, 1.948, 23.448], [2.844, 5.792, 14.856], [6.18, 5.27, 11.194], [2.358, 9.791, 13.323], [2.48, 4.749, 18.967], [8.37, 6.071, 14.447], [7.917, 7.841, 14.589], [9.823, 4.42, 16.152], [4.763, 7.279, 15.958], [8.877, 10.617, 15.519], [6.03, 8.562, 13.455], [5.252, 3.24, 12.871], [7.828, 1.907, 19.473], [1.32, 5.345, 13.249], [3.613, 3.362, 15.142], [8.206, 5.38, 16.184], [2.333, 0.237, 15.74], [0.906, 8.808, 17.487], [4.802, 4.791, 14.107], [6.763, 5.538, 17.343], [9.399, 7.974, 17.418], [0.979, 4.823, 16.914], [9.673, 2.789, 15.394]]}, "run_times": ["melt and quench of 2 cells with the learned potential PET-MAD, 64 runs (166 atoms): 2,154 to 4,766 s each on 4 vCPUs (AMD EPYC, Intel Xeon).", "r²SCAN relaxation, 128 runs (166 atoms): 99 to 749 s each on 16 vCPUs (AMD EPYC, Intel Xeon).", "HSE06 single point, 4 runs (166 atoms): 464 to 892 s each on 16 vCPUs (AMD EPYC, Intel Xeon)."]}